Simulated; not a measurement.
{"formula": "MnCu6Ga2", "space_group": "C2/m", "property": "a calculation that gave no result", "of": {"calculation": "small strains"}, "method": {"name": "small strains, for the crystal as relaxed in r²SCAN", "program": "The DFT code for the ground state"}, "notes": ["The remaining notes are on the crystal's structure and ground state.", "r²SCAN can give a metal moments that are too large, or that the real one lacks, and can choose the wrong order."], "caution": "The crystal's structure or ground state is in some doubt; see the notes after the results.", "structure": {"cell": {"a": 8.125, "b": 3.733, "c": 7.778, "beta": 95.2}, "sites": [["Mn", "2a", 0, 0, 0], ["Cu", "4i", 0.2249, 0, 0.403], ["Cu", "4i", 0.3107, 0, 0.1042], ["Cu", "4i", 0.3841, 0, 0.7874], ["Ga", "4i", 0.0771, 0, 0.672]], "relaxed_in": "r²SCAN", "starting_structure": "a calculated one from the Alexandria database"}, "ground_state": {"method": "r²SCAN", "program": "dft", "energy_above_hull_meV_per_atom": 85, "magnetic_order": "antiferromagnetic"}, "notes_on_the_results": {"notes": ["A strained cell's calculation didn't finish.", "The remaining notes are on the crystal's structure and ground state.", "In its magnetic order, a distortion shifts atoms by up to 0.02 Å, which is averaged out in the structure that is given."]}, "run_times": {"this_calculation": ["r²SCAN relaxation in a fixed cell for the elastic constants, out of memory (36 atoms, 12×12×12 k-mesh, spin-polarised): 44 s on 16 vCPUs (AMD EPYC)."]}}